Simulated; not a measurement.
{"material": "AuCu on β-Ga₂O₃(001)", "family": "contacts to zinc oxide and gallium oxide", "design": {"semiconductor": "beta-Ga2O3", "face": "(001)", "contact": "AuCu"}, "name": "AuCu on β-Ga₂O₃(001)", "semiconductor": "beta-Ga2O3", "semiconductor_face": "(001)", "contact": "AuCu", "contact_structure": "relaxed from COD 9004223", "contact_space_group": "P4/mmm", "spin": "none, so any magnetic order is left out", "terminating_element": null, "segregated_element": null, "method": "Periodic cells of alternating semiconductor and contact, each with two interfaces and its own orientation of the contact, which takes the strain. The learned potential PET-MAD chose each cell's endings and arrangement. The DFT code then relaxed all but the semiconductor's middle in r²SCAN (PAW, 480 eV). A barrier joins r²SCAN's Fermi level to the bulk's HSE06 band edges through the electrostatic potential in that middle. It and the interface energy are means of the cell's two interfaces. The interface energy is against the bulk semiconductor and the strained contact, whose strain energy is the learned potential's, at the chemical potentials given, which are in the middle of any range that is left free, and against the pure element for any added atoms. That with no reservoir has each cell at the potentials that favour it least, of those that the two crystals allow. A relaxation has settled once its forces are under 0.12 eV/Å and the next step promises under 0.03 eV, or once they are under 0.35 eV/Å and two steps have gained under 0.03 eV.", "check_against_measurements": {"summary": "This method failed its comparison with measurements on such contacts. Against published electron barriers of 28 contacts on ZnO and β-Ga₂O₃, it was 0.57 eV off (root mean square), and 0.28 eV too low on average. The difference between two contacts was 0.75 eV off, which is worse than the 0.25 eV of predicting none, as it makes barriers vary with the metal far more than measured ones do. Compounds and interface energies are unchecked. That comparison came before the search was made to favour stoichiometric faces, and a rerun of most of its cases was still worse than predicting none. The calculated gaps of ZnO and β-Ga₂O₃ are only 2.50 and 4.19 eV, against a measured 3.35 (as quoted in Allen's thesis, University of Canterbury, 2008) and 4.88 (as quoted by Mock et al., Physical Review B 96, 245205, 2017), so hole barriers are probably too low. So these values are this method's, and aren't known to be a real contact's.", "properties": {}}, "notes": ["every interface is clean and at 0 K; the search lets the outer 3 to 4 Å of each crystal mix, which for a reactive metal can take up most or all of the contact, as that may be only 11 Å thick", "the search is short and can miss the lowest arrangement, and the barriers have no image lowering or band bending", "the k-mesh is shifted to leave out the zone's centre, so states at a band's very edge aren't sampled; a negative barrier means that the Fermi level lies in the band, and its size is rough", "in choosing the cells, any more or less O than a stoichiometric face has was priced at whichever end of the semiconductor's range of chemical potentials favours it least"], "caution": "Some of these results are doubtful; see the notes after them.", "electron_barrier_eV": 1.42, "hole_barrier_eV": 2.76, "hse06_band_gap_eV": 4.19, "interface_energy_J_per_m2": 1.79, "interface_energy_with_no_reservoir_J_per_m2": 1.82, "values_are": "means over the cells", "cells_without_a_result": 0, "barrier_standard_error_eV": 0.14, "barrier_standard_error_is": "from the 0.27 eV by which such a contact's cells usually scatter", "chemical_potentials_against_the_elements_eV": {"Ga": -2.61, "O": -1.74, "Au": -0.06, "Cu": -0.06}, "cells": [{"contact_face": "(001)", "contact_strains_percent": [2.2, -2.8], "area_angstrom2": 74.5, "formula": "Au37Cu44Ga64O96", "electron_barrier_eV": 1.43, "hole_barrier_eV": 2.76, "interface_energy_J_per_m2": 1.82, "rough_electron_barriers_at_the_semiconductors_upper_and_lower_faces_from_the_field_in_its_middle_eV": [1.33, 1.53], "k_mesh": [4, 2, 1], "largest_force_eV_per_angstrom": 0.097, "relaxation_settled": true, "thickest_mixed_layer_angstrom": 0.0, "contact_atoms": 81, "contact_atoms_over_3.6_angstrom_from_the_semiconductors": 58, "structure_from_the_learned_potential": {"lattice_angstrom": [[-1.519, 6.128, 0.0], [-12.153, 0.0, 0.0], [-5.536, 0.282, 38.604]], "species": ["Au", "Au", "Au", "Au", "Au", "Au", "Au", "Au", "Au", "Cu", "Cu", "Cu", "Au", "Cu", "Cu", "Cu", "Cu", "Cu", "O", "O", "O", "O", "Ga", "Ga", "Ga", "Ga", "O", "O", "O", "O", "Ga", "Ga", "Ga", "Ga", "O", "O", "O", "O", "O", "O", "O", "O", "Ga", "Ga", "Ga", "Ga", "O", "O", "O", "O", "Ga", "Ga", "Ga", "Ga", "O", "O", "O", "O", "O", "O", "O", "O", "Ga", "Ga", "Ga", "Ga", "O", "O", "O", "O", "Ga", "Ga", "Ga", "Ga", "O", "O", "O", "O", "O", "O", "O", "O", "Ga", "Ga", "Ga", "Ga", "O", "O", "O", "O", "Ga", "Ga", "Ga", "Ga", "O", "O", "O", "O", "O", "O", "O", "O", "Ga", "Ga", "Ga", "Ga", "O", "O", "O", "O", "Ga", "Ga", "Ga", "Ga", "O", "O", "O", "O", "O", "O", "O", "O", "Ga", "Ga", "Ga", "Ga", "O", "O", "O", "O", "Ga", "Ga", "Ga", "Ga", "O", "O", "O", "O", "O", "O", "O", "O", "Ga", "Ga", "Ga", "Ga", "O", "O", "O", "O", "Ga", "Ga", "Ga", "Ga", "O", "O", "O", "O", "O", "O", "O", "O", "Ga", "Ga", "Ga", "Ga", "O", "O", "O", "O", "Ga", "Ga", "Ga", "Ga", "O", "O", "O", "O", "Cu", "Cu", "Cu", "Cu", "Cu", "Cu", "Cu", "Cu", "Cu", "Au", "Au", "Au", "Au", "Au", "Au", "Au", "Au", "Au", "Cu", "Cu", "Cu", "Cu", "Cu", "Cu", "Cu", "Cu", "Cu", "Au", "Au", "Au", "Au", "Au", "Au", "Au", "Au", "Au", "Cu", "Cu", "Cu", "Cu", "Cu", "Cu", "Cu", "Cu", "Cu", "Au", "Au", "Au", "Au", "Au", "Au", "Au", "Au", "Au", "Cu", "Cu", "Cu", "Cu", "Cu", "Cu", "Cu", "Cu", "Cu"], "cartesian_positions_angstrom": [[-8.781, 1.912, -14.279], [-8.047, 4.666, -14.274], [-5.728, 1.148, -14.19], [-10.95, 5.346, -14.178], [-4.97, 3.845, -14.068], [-2.895, 0.45, -13.989], [-1.595, 5.965, -13.991], [-11.639, 2.632, -13.963], [-2.227, 3.215, -13.787], [-7.648, 0.236, -12.501], [-9.744, 3.713, -12.428], [-10.361, 1.102, -12.324], [-7.054, 2.932, -12.367], [-1.154, 1.512, -12.166], [-4.182, 1.974, -12.178], [-12.326, 4.514, -12.011], [-3.089, 4.764, -11.947], [-5.694, 5.056, -11.946], [-4.512, 0.387, -10.78], [-1.51, 0.184, -10.743], [-10.637, 0.038, -10.743], [-7.577, 0.123, -10.644], [-1.531, 3.424, -10.228], [-10.686, 3.377, -10.23], [-4.608, 3.442, -10.18], [-7.653, 3.292, -10.013], [-3.052, 2.425, -9.863], [-12.194, 2.328, -9.88], [-9.197, 2.323, -9.774], [-6.065, 2.385, -9.68], [-6.064, 0.463, -9.532], [-12.138, 0.433, -9.494], [-9.105, 0.395, -9.507], [-3.033, 0.516, -9.482], [-4.573, 4.742, -8.847], [-1.536, 4.69, -8.84], [-7.579, 4.71, -8.842], [-10.65, 4.657, -8.838], [-1.526, 0.629, -8.12], [-10.642, 0.599, -8.121], [-4.556, 0.626, -8.109], [-7.603, 0.607, -8.082], [-3.039, 4.854, -7.412], [-12.152, 4.835, -7.412], [-6.076, 4.868, -7.395], [-9.122, 4.861, -7.396], [-3.046, 2.944, -7.116], [-12.15, 2.93, -7.117], [-9.105, 2.95, -7.092], [-6.085, 2.964, -7.052], [-10.625, 1.945, -6.81], [-1.522, 1.959, -6.798], [-4.567, 1.96, -6.794], [-7.594, 1.942, -6.78], [-1.52, 5.207, -6.268], [-10.642, 5.215, -6.262], [-7.598, 5.23, -6.26], [-4.551, 5.224, -6.263], [-10.634, 1.483, -5.035], [-7.597, 1.469, -5.017], [-4.556, 1.477, -5.027], [-1.52, 1.484, -5.03], [-1.519, 4.751, -4.484], [-10.634, 4.751, -4.484], [-7.596, 4.751, -4.484], [-4.557, 4.751, -4.484], [-12.153, 3.757, -4.196], [-9.115, 3.757, -4.196], [-6.076, 3.757, -4.196], [-3.038, 3.757, -4.196], [-12.153, 1.848, -3.866], [-9.115, 1.848, -3.866], [-6.076, 1.848, -3.866], [-3.038, 1.848, -3.866], [-1.519, 6.085, -3.178], [-10.634, 6.085, -3.178], [-7.596, 6.085, -3.178], [-4.557, 6.085, -3.178], [-10.634, 2.013, -2.462], [-7.596, 2.013, -2.462], [-4.557, 2.013, -2.462], [-1.519, 2.013, -2.462], [-10.634, 0.123, -1.775], [-7.596, 0.123, -1.775], [-4.557, 0.123, -1.775], [-1.519, 0.123, -1.775], [-12.153, 4.341, -1.445], [-9.115, 4.341, -1.445], [-6.076, 4.341, -1.445], [-3.038, 4.341, -1.445], [-10.634, 3.348, -1.156], [-7.596, 3.348, -1.156], [-4.557, 3.348, -1.156], [-1.519, 3.348, -1.156], [-12.153, 0.476, -0.616], [-9.115, 0.476, -0.616], [-6.076, 0.476, -0.616], [-3.038, 0.476, -0.616], [-10.634, 2.88, 0.616], [-7.596, 2.88, 0.616], [-4.557, 2.88, 0.616], [-1.519, 2.88, 0.616], [-12.153, 0.008, 1.156], [-9.115, 0.008, 1.156], [-6.076, 0.008, 1.156], [-3.038, 0.008, 1.156], [-12.153, 5.143, 1.445], [-9.115, 5.143, 1.445], [-6.076, 5.143, 1.445], [-3.038, 5.143, 1.445], [-12.153, 3.233, 1.775], [-9.115, 3.233, 1.775], [-6.076, 3.233, 1.775], [-3.038, 3.233, 1.775], [-12.153, 1.343, 2.462], [-9.115, 1.343, 2.462], [-6.076, 1.343, 2.462], [-3.038, 1.343, 2.462], [-10.634, 3.399, 3.178], [-7.596, 3.399, 3.178], [-4.557, 3.399, 3.178], [-1.519, 3.399, 3.178], [-10.634, 1.509, 3.866], [-7.596, 1.509, 3.866], [-4.557, 1.509, 3.866], [-1.519, 1.509, 3.866], [-12.153, 5.727, 4.196], [-9.115, 5.727, 4.196], [-6.076, 5.727, 4.196], [-3.038, 5.727, 4.196], [-10.634, 4.734, 4.484], [-7.596, 4.734, 4.484], [-4.557, 4.734, 4.484], [-1.519, 4.734, 4.484], [-12.157, 1.881, 5.02], [-9.112, 1.882, 5.029], [-6.074, 1.877, 5.03], [-3.039, 1.875, 5.03], [-10.629, 4.27, 6.26], [-7.592, 4.287, 6.271], [-4.555, 4.278, 6.273], [-1.526, 4.271, 6.266], [-12.152, 1.404, 6.784], [-3.029, 1.393, 6.791], [-6.073, 1.399, 6.793], [-9.122, 1.413, 6.798], [-10.636, 0.408, 7.069], [-7.598, 0.434, 7.122], [-1.514, 0.413, 7.12], [-4.553, 0.422, 7.137], [-9.122, 4.657, 7.405], [-12.155, 4.635, 7.404], [-6.073, 4.639, 7.414], [-3.029, 4.632, 7.423], [-12.159, 2.749, 8.069], [-9.101, 2.76, 8.104], [-3.032, 2.712, 8.117], [-6.066, 2.727, 8.115], [-10.623, 4.833, 8.818], [-7.582, 4.807, 8.835], [-4.542, 4.751, 8.848], [-1.536, 4.78, 8.857], [-10.658, 2.954, 9.469], [-4.57, 2.842, 9.47], [-7.626, 2.932, 9.474], [-1.529, 2.858, 9.501], [-10.568, 1.037, 9.734], [-7.556, 1.033, 9.917], [-1.454, 0.936, 9.891], [-4.515, 0.921, 9.945], [-13.536, 6.084, 10.186], [-10.606, 6.114, 10.212], [-4.466, 5.991, 10.23], [-7.581, 6.047, 10.243], [-12.176, 3.238, 10.598], [-9.14, 3.334, 10.71], [-6.103, 3.181, 10.712], [-3.09, 2.989, 10.739], [-6.008, 4.683, 11.952], [-3.235, 4.425, 11.96], [-9.027, 4.962, 11.976], [-3.676, 1.431, 12.075], [-6.65, 1.869, 12.1], [-11.852, 5.792, 12.279], [-9.622, 2.306, 12.265], [-0.888, 0.577, 12.315], [-12.389, 3.165, 12.424], [-5.592, 0.128, 13.678], [-8.365, 0.712, 13.817], [-4.339, 5.676, 13.871], [-7.736, 3.511, 13.926], [-4.92, 2.915, 13.926], [-1.439, 4.904, 14.017], [-10.58, 4.167, 14.048], [-2.108, 2.239, 14.039], [-11.289, 1.457, 14.084], [-6.036, 4.63, 15.663], [-8.78, 5.248, 15.673], [-11.703, 5.873, 15.721], [-1.031, 0.479, 15.73], [-3.922, 1.151, 15.681], [-6.656, 1.764, 15.637], [-9.442, 2.424, 15.687], [-12.456, 3.215, 15.723], [-3.248, 3.963, 15.713], [-4.946, 2.882, 17.462], [-7.762, 3.51, 17.44], [-10.623, 4.168, 17.437], [-1.393, 4.906, 17.484], [-4.281, 5.622, 17.505], [-5.598, 0.138, 17.492], [-8.435, 0.767, 17.465], [-11.335, 1.473, 17.437], [-2.091, 2.208, 17.472], [-6.045, 4.573, 19.231], [-8.885, 5.19, 19.211], [-11.733, 5.875, 19.214], [-0.955, 0.502, 19.25], [-3.85, 1.208, 19.246], [-6.706, 1.83, 19.219], [-9.548, 2.465, 19.203], [-12.416, 3.174, 19.226], [-3.173, 3.916, 19.252], [-4.982, 2.886, 20.98], [-7.797, 3.513, 20.977], [-10.616, 4.17, 20.992], [-1.356, 4.897, 20.994], [-4.304, 5.624, 20.994], [-5.637, 0.135, 20.987], [-8.436, 0.771, 20.988], [-11.281, 1.464, 20.996], [-2.07, 2.208, 21.006], [-6.131, 4.535, 22.798], [-8.819, 5.187, 22.814], [-11.63, 5.843, 22.774], [-0.97, 0.506, 22.686], [-3.985, 1.206, 22.745], [-6.725, 1.856, 22.838], [-9.426, 2.472, 22.793], [-12.37, 3.192, 22.741], [-3.269, 3.913, 22.702]]}, "structure_relaxed_in_r2scan": {"lattice_angstrom": [[-1.519, 6.128, 0.0], [-12.153, 0.0, 0.0], [-5.468, 0.324, 38.624]], "species": ["Au", "Au", "Au", "Au", "Au", "Au", "Au", "Au", "Au", "Cu", "Cu", "Cu", "Au", "Cu", "Cu", "Cu", "Cu", "Cu", "O", "O", "O", "O", "Ga", "Ga", "Ga", "Ga", "O", "O", "O", "O", "Ga", "Ga", "Ga", "Ga", "O", "O", "O", "O", "O", "O", "O", "O", "Ga", "Ga", "Ga", "Ga", "O", "O", "O", "O", "Ga", "Ga", "Ga", "Ga", "O", "O", "O", "O", "O", "O", "O", "O", "Ga", "Ga", "Ga", "Ga", "O", "O", "O", "O", "Ga", "Ga", "Ga", "Ga", "O", "O", "O", "O", "O", "O", "O", "O", "Ga", "Ga", "Ga", "Ga", "O", "O", "O", "O", "Ga", "Ga", "Ga", "Ga", "O", "O", "O", "O", "O", "O", "O", "O", "Ga", "Ga", "Ga", "Ga", "O", "O", "O", "O", "Ga", "Ga", "Ga", "Ga", "O", "O", "O", "O", "O", "O", "O", "O", "Ga", "Ga", "Ga", "Ga", "O", "O", "O", "O", "Ga", "Ga", "Ga", "Ga", "O", "O", "O", "O", "O", "O", "O", "O", "Ga", "Ga", "Ga", "Ga", "O", "O", "O", "O", "Ga", "Ga", "Ga", "Ga", "O", "O", "O", "O", "O", "O", "O", "O", "Ga", "Ga", "Ga", "Ga", "O", "O", "O", "O", "Ga", "Ga", "Ga", "Ga", "O", "O", "O", "O", "Cu", "Cu", "Cu", "Cu", "Cu", "Cu", "Cu", "Cu", "Cu", "Au", "Au", "Au", "Au", "Au", "Au", "Au", "Au", "Au", "Cu", "Cu", "Cu", "Cu", "Cu", "Cu", "Cu", "Cu", "Cu", "Au", "Au", "Au", "Au", "Au", "Au", "Au", "Au", "Au", "Cu", "Cu", "Cu", "Cu", "Cu", "Cu", "Cu", "Cu", "Cu", "Au", "Au", "Au", "Au", "Au", "Au", "Au", "Au", "Au", "Cu", "Cu", "Cu", "Cu", "Cu", "Cu", "Cu", "Cu", "Cu"], "cartesian_positions_angstrom": [[-8.812, 1.897, -14.294], [-8.142, 4.659, -14.347], [-5.804, 1.127, -14.242], [-10.99, 5.331, -14.189], [-4.962, 3.795, -14.061], [-2.963, 0.412, -14.004], [-1.644, 5.926, -14.027], [-11.66, 2.592, -13.987], [-2.239, 3.164, -13.796], [-7.676, 0.24, -12.506], [-9.768, 3.717, -12.444], [-10.421, 1.032, -12.367], [-7.098, 3.018, -12.416], [-1.196, 1.432, -12.207], [-4.309, 1.883, -12.201], [-12.339, 4.485, -12.034], [-2.978, 4.753, -11.929], [-5.561, 5.043, -11.926], [-4.502, 0.358, -10.764], [-1.499, 0.184, -10.712], [-10.629, 0.074, -10.721], [-7.572, 0.148, -10.644], [-1.513, 3.433, -10.231], [-10.674, 3.391, -10.237], [-4.579, 3.44, -10.183], [-7.632, 3.295, -10.045], [-3.034, 2.423, -9.853], [-12.18, 2.345, -9.849], [-9.176, 2.34, -9.766], [-6.046, 2.388, -9.687], [-6.059, 0.47, -9.539], [-12.125, 0.453, -9.492], [-9.099, 0.417, -9.521], [-3.019, 0.525, -9.476], [-4.561, 4.743, -8.826], [-1.525, 4.703, -8.813], [-7.57, 4.713, -8.84], [-10.637, 4.677, -8.818], [-1.522, 0.641, -8.099], [-10.636, 0.617, -8.104], [-4.549, 0.632, -8.102], [-7.592, 0.618, -8.08], [-3.033, 4.87, -7.419], [-12.15, 4.856, -7.422], [-6.071, 4.876, -7.409], [-9.121, 4.874, -7.412], [-3.043, 2.959, -7.092], [-12.147, 2.952, -7.086], [-9.102, 2.965, -7.07], [-6.08, 2.973, -7.041], [-10.623, 1.964, -6.81], [-1.518, 1.976, -6.796], [-4.564, 1.97, -6.799], [-7.591, 1.955, -6.787], [-1.518, 5.215, -6.255], [-10.639, 5.218, -6.253], [-7.594, 5.225, -6.257], [-4.549, 5.224, -6.254], [-10.632, 1.501, -5.028], [-7.595, 1.489, -5.014], [-4.556, 1.495, -5.023], [-1.52, 1.5, -5.023], [-1.519, 4.751, -4.484], [-10.634, 4.751, -4.484], [-7.596, 4.751, -4.484], [-4.557, 4.751, -4.484], [-12.153, 3.757, -4.196], [-9.115, 3.757, -4.196], [-6.076, 3.757, -4.196], [-3.038, 3.757, -4.196], [-12.153, 1.848, -3.866], [-9.115, 1.848, -3.866], [-6.076, 1.848, -3.866], [-3.038, 1.848, -3.866], [-1.519, 6.085, -3.178], [-10.634, 6.085, -3.178], [-7.596, 6.085, -3.178], [-4.557, 6.085, -3.178], [-10.634, 2.013, -2.462], [-7.596, 2.013, -2.462], [-4.557, 2.013, -2.462], [-1.519, 2.013, -2.462], [-10.634, 0.123, -1.775], [-7.596, 0.123, -1.775], [-4.557, 0.123, -1.775], [-1.519, 0.123, -1.775], [-12.153, 4.341, -1.445], [-9.115, 4.341, -1.445], [-6.076, 4.341, -1.445], [-3.038, 4.341, -1.445], [-10.634, 3.348, -1.156], [-7.596, 3.348, -1.156], [-4.557, 3.348, -1.156], [-1.519, 3.348, -1.156], [-12.153, 0.476, -0.616], [-9.115, 0.476, -0.616], [-6.076, 0.476, -0.616], [-3.038, 0.476, -0.616], [-10.634, 2.88, 0.616], [-7.596, 2.88, 0.616], [-4.557, 2.88, 0.616], [-1.519, 2.88, 0.616], [-12.153, 0.008, 1.156], [-9.115, 0.008, 1.156], [-6.076, 0.008, 1.156], [-3.038, 0.008, 1.156], [-12.153, 5.143, 1.445], [-9.115, 5.143, 1.445], [-6.076, 5.143, 1.445], [-3.038, 5.143, 1.445], [-12.153, 3.233, 1.775], [-9.115, 3.233, 1.775], [-6.076, 3.233, 1.775], [-3.038, 3.233, 1.775], [-12.153, 1.343, 2.462], [-9.115, 1.343, 2.462], [-6.076, 1.343, 2.462], [-3.038, 1.343, 2.462], [-10.634, 3.399, 3.178], [-7.596, 3.399, 3.178], [-4.557, 3.399, 3.178], [-1.519, 3.399, 3.178], [-10.634, 1.509, 3.866], [-7.596, 1.509, 3.866], [-4.557, 1.509, 3.866], [-1.519, 1.509, 3.866], [-12.153, 5.727, 4.196], [-9.115, 5.727, 4.196], [-6.076, 5.727, 4.196], [-3.038, 5.727, 4.196], [-10.634, 4.734, 4.484], [-7.596, 4.734, 4.484], [-4.557, 4.734, 4.484], [-1.519, 4.734, 4.484], [-12.157, 1.86, 5.016], [-9.113, 1.862, 5.024], [-6.074, 1.857, 5.025], [-3.04, 1.855, 5.025], [-10.63, 4.264, 6.25], [-7.592, 4.279, 6.26], [-4.557, 4.275, 6.264], [-1.527, 4.269, 6.258], [-12.154, 1.388, 6.789], [-3.032, 1.377, 6.794], [-6.076, 1.38, 6.795], [-9.124, 1.396, 6.801], [-10.638, 0.392, 7.054], [-7.601, 0.413, 7.099], [-1.517, 0.395, 7.098], [-4.554, 0.406, 7.125], [-9.121, 4.636, 7.415], [-12.155, 4.619, 7.416], [-6.076, 4.621, 7.425], [-3.032, 4.616, 7.433], [-12.164, 2.733, 8.064], [-9.102, 2.742, 8.094], [-3.037, 2.701, 8.105], [-6.066, 2.712, 8.101], [-10.63, 4.812, 8.796], [-7.587, 4.793, 8.816], [-4.549, 4.743, 8.829], [-1.536, 4.771, 8.842], [-10.665, 2.933, 9.482], [-4.58, 2.828, 9.47], [-7.634, 2.912, 9.478], [-1.535, 2.846, 9.502], [-10.58, 1.027, 9.742], [-7.56, 1.019, 9.906], [-1.477, 0.929, 9.88], [-4.522, 0.921, 9.971], [-13.554, 6.077, 10.205], [-10.613, 6.095, 10.219], [-4.482, 5.978, 10.24], [-7.591, 6.026, 10.27], [-12.187, 3.218, 10.598], [-9.15, 3.308, 10.694], [-6.11, 3.178, 10.685], [-3.094, 3.016, 10.713], [-6.074, 4.673, 11.957], [-3.312, 4.417, 11.968], [-9.049, 4.973, 11.998], [-3.615, 1.486, 12.088], [-6.642, 1.926, 12.132], [-11.863, 5.783, 12.284], [-9.6, 2.358, 12.304], [-0.882, 0.548, 12.355], [-12.366, 3.135, 12.432], [-5.62, 0.153, 13.671], [-8.388, 0.732, 13.842], [-4.373, 5.697, 13.865], [-7.726, 3.528, 13.954], [-4.902, 2.933, 13.933], [-1.433, 4.895, 14.022], [-10.581, 4.172, 14.064], [-2.088, 2.242, 14.072], [-11.295, 1.459, 14.111], [-6.027, 4.648, 15.68], [-8.78, 5.259, 15.691], [-11.7, 5.875, 15.746], [-1.026, 0.464, 15.749], [-3.924, 1.163, 15.694], [-6.642, 1.768, 15.642], [-9.438, 2.428, 15.696], [-12.44, 3.229, 15.751], [-3.242, 3.986, 15.729], [-4.941, 2.897, 17.462], [-7.755, 3.516, 17.429], [-10.608, 4.175, 17.455], [-1.384, 4.912, 17.502], [-4.279, 5.633, 17.517], [-5.595, 0.148, 17.491], [-8.425, 0.771, 17.476], [-11.322, 1.48, 17.448], [-2.089, 2.218, 17.465], [-6.059, 4.578, 19.23], [-8.855, 5.193, 19.219], [-11.723, 5.891, 19.222], [-0.95, 0.524, 19.253], [-3.853, 1.222, 19.242], [-6.697, 1.841, 19.221], [-9.522, 2.476, 19.213], [-12.409, 3.175, 19.236], [-3.172, 3.919, 19.25], [-4.98, 2.893, 20.977], [-7.78, 3.52, 20.996], [-10.6, 4.178, 20.981], [-1.355, 4.915, 20.99], [-4.305, 5.635, 20.972], [-5.625, 0.146, 20.999], [-8.426, 0.774, 20.99], [-11.26, 1.476, 20.999], [-2.072, 2.228, 20.996], [-6.1, 4.55, 22.792], [-8.809, 5.201, 22.802], [-11.609, 5.829, 22.774], [-0.985, 0.537, 22.65], [-3.962, 1.217, 22.747], [-6.712, 1.86, 22.84], [-9.403, 2.475, 22.79], [-12.35, 3.225, 22.731], [-3.284, 3.919, 22.686]]}}, {"contact_face": "(101)", "contact_strains_percent": [6.2, 0.7], "area_angstrom2": 55.9, "formula": "Au30Cu26Ga48O72", "electron_barrier_eV": 1.32, "hole_barrier_eV": 2.87, "interface_energy_J_per_m2": 1.76, "k_mesh": [4, 4, 1], "largest_force_eV_per_angstrom": 0.111, "relaxation_settled": true, "thickest_mixed_layer_angstrom": 0.0, "contact_atoms": 56, "contact_atoms_over_3.6_angstrom_from_the_semiconductors": 40, "structure_from_the_learned_potential": {"lattice_angstrom": [[4.557, 6.128, 0.0], [-4.557, 6.128, 0.0], [1.915, 0.272, 38.058]], "species": ["Au", "Cu", "Cu", "Au", "Cu", "Au", "Au", "Cu", "Au", "Au", "Cu", "Au", "Cu", "Cu", "Au", "Au", "O", "O", "O", "Ga", "Ga", "Ga", "O", "O", "O", "Ga", "Ga", "Ga", "O", "O", "O", "O", "O", "O", "Ga", "Ga", "Ga", "O", "O", "O", "Ga", "Ga", "Ga", "O", "O", "O", "O", "O", "O", "Ga", "Ga", "Ga", "O", "O", "O", "Ga", "Ga", "Ga", "O", "O", "O", "O", "O", "O", "Ga", "Ga", "Ga", "O", "O", "O", "Ga", "Ga", "Ga", "O", "O", "O", "O", "O", "O", "Ga", "Ga", "Ga", "O", "O", "O", "Ga", "Ga", "Ga", "O", "O", "O", "O", "O", "O", "Ga", "Ga", "Ga", "O", "O", "O", "Ga", "Ga", "Ga", "O", "O", "O", "O", "O", "O", "Ga", "Ga", "Ga", "O", "O", "O", "Ga", "Ga", "Ga", "O", "O", "O", "O", "O", "O", "Ga", "Ga", "Ga", "O", "O", "O", "Ga", "Ga", "Ga", "O", "O", "O", "Au", "Au", "Au", "Cu", "Cu", "Cu", "Au", "Au", "Cu", "Au", "Au", "Cu", "Au", "Cu", "Cu", "Au", "Au", "Au", "Au", "Au", "Cu", "Cu", "Cu", "Cu", "Au", "Au", "Au", "Au", "Cu", "Cu", "Cu", "Cu", "Au", "Au", "Au", "Au", "Cu", "Cu", "Cu", "Cu"], "cartesian_positions_angstrom": [[-0.871, 10.794, -14.894], [1.509, 9.356, -14.782], [1.514, 2.941, -14.73], [-0.751, 1.465, -14.779], [-3.059, 5.984, -14.733], [-0.786, 7.609, -14.708], [-0.73, 4.604, -14.682], [1.49, 6.1, -14.656], [1.775, 7.841, -12.753], [-2.882, 7.483, -12.667], [-0.457, 2.902, -12.59], [1.641, 4.364, -12.53], [-0.281, 6.188, -12.525], [3.701, 6.081, -12.542], [-0.375, 9.504, -12.513], [-2.407, 4.586, -12.325], [3.093, 6.226, -10.701], [-3.023, 6.292, -10.687], [-0.011, 6.25, -10.652], [-1.565, 3.418, -10.176], [1.517, 3.408, -10.187], [-0.009, 9.441, -10.062], [-0.028, 2.406, -10.0], [1.536, 8.466, -9.83], [-1.564, 8.499, -9.795], [1.545, 6.541, -9.558], [0.008, 0.456, -9.528], [-1.518, 6.576, -9.499], [1.523, 4.687, -8.836], [-1.536, 4.685, -8.822], [0.016, 10.805, -8.821], [3.053, 6.742, -8.123], [-3.056, 6.753, -8.108], [-0.005, 6.741, -8.1], [-0.002, 4.861, -7.411], [3.04, 4.857, -7.406], [-3.043, 4.854, -7.4], [-0.001, 2.942, -7.15], [1.515, 9.068, -7.099], [-1.512, 9.075, -7.089], [3.038, 8.076, -6.808], [-3.039, 8.088, -6.799], [0.001, 8.066, -6.787], [-1.521, 5.218, -6.261], [-0.002, 11.352, -6.259], [1.518, 5.215, -6.264], [3.04, 7.617, -5.033], [0.0, 7.602, -5.02], [-3.04, 7.617, -5.03], [-1.519, 4.751, -4.484], [0.0, 10.878, -4.484], [1.519, 4.751, -4.484], [-1.519, 9.885, -4.196], [0.0, 3.757, -4.196], [1.519, 9.885, -4.196], [-1.519, 7.976, -3.866], [0.0, 1.848, -3.866], [1.519, 7.976, -3.866], [-1.519, 6.085, -3.178], [0.0, 12.213, -3.178], [1.519, 6.085, -3.178], [3.038, 8.141, -2.462], [0.0, 8.141, -2.462], [-3.038, 8.141, -2.462], [3.038, 6.251, -1.775], [0.0, 6.251, -1.775], [-3.038, 6.251, -1.775], [3.038, 4.341, -1.445], [0.0, 4.341, -1.445], [-3.038, 4.341, -1.445], [-1.519, 3.348, -1.156], [0.0, 9.476, -1.156], [1.519, 3.348, -1.156], [-1.519, 6.604, -0.616], [0.0, 0.476, -0.616], [1.519, 6.604, -0.616], [-1.519, 2.88, 0.616], [0.0, 9.008, 0.616], [1.519, 2.88, 0.616], [-1.519, 6.136, 1.156], [0.0, 0.008, 1.156], [1.519, 6.136, 1.156], [3.038, 5.143, 1.445], [0.0, 5.143, 1.445], [-3.038, 5.143, 1.445], [-1.519, 9.361, 1.775], [0.0, 3.233, 1.775], [1.519, 9.361, 1.775], [-1.519, 7.471, 2.462], [0.0, 1.343, 2.462], [1.519, 7.471, 2.462], [-1.519, 3.399, 3.178], [0.0, 9.527, 3.178], [1.519, 3.399, 3.178], [3.038, 7.636, 3.866], [0.0, 7.636, 3.866], [-3.038, 7.636, 3.866], [3.038, 5.727, 4.196], [0.0, 5.727, 4.196], [-3.038, 5.727, 4.196], [-1.519, 4.734, 4.484], [0.0, 10.861, 4.484], [1.519, 4.734, 4.484], [-1.517, 7.995, 5.035], [0.0, 1.884, 5.02], [1.518, 7.999, 5.028], [-1.521, 4.272, 6.264], [-0.001, 10.388, 6.259], [1.517, 4.267, 6.263], [0.001, 1.419, 6.787], [1.521, 7.526, 6.796], [-1.517, 7.534, 6.81], [3.046, 6.534, 7.08], [-3.043, 6.545, 7.101], [0.002, 6.542, 7.146], [-3.043, 4.632, 7.403], [3.04, 4.624, 7.402], [-0.001, 4.624, 7.412], [-0.005, 2.744, 8.101], [1.499, 8.863, 8.104], [-1.508, 8.868, 8.126], [0.01, 10.933, 8.822], [1.523, 4.793, 8.832], [-1.536, 4.804, 8.83], [-1.521, 2.916, 9.497], [0.006, 9.025, 9.528], [1.541, 2.939, 9.561], [2.99, 7.119, 9.767], [-3.026, 7.14, 9.841], [-0.033, 7.078, 9.986], [-0.019, 0.047, 10.053], [1.516, 6.087, 10.166], [-1.566, 6.063, 10.197], [-0.017, 3.23, 10.659], [1.534, 9.318, 10.689], [-1.466, 9.382, 10.705], [-2.461, 4.867, 12.338], [4.121, 6.155, 12.496], [1.607, 5.076, 12.48], [-0.83, 9.54, 12.533], [-0.315, 3.249, 12.535], [-0.5, 6.509, 12.588], [1.693, 8.048, 12.643], [-2.758, 7.77, 12.749], [1.949, 3.419, 14.641], [-0.296, 4.831, 14.709], [-0.336, 7.985, 14.735], [1.999, 9.495, 14.726], [-0.319, 1.809, 14.766], [1.943, 6.461, 14.704], [-2.588, 6.229, 14.746], [-0.269, 10.875, 14.856], [-2.28, 4.827, 16.906], [-2.311, 7.943, 16.816], [2.252, 4.885, 16.858], [2.295, 7.894, 16.9], [0.007, 0.251, 16.906], [-0.013, 3.357, 16.872], [-0.035, 6.401, 16.845], [-0.013, 9.39, 16.971], [0.389, 10.959, 19.047], [0.372, 1.847, 18.998], [0.389, 4.869, 19.013], [0.404, 7.857, 19.047], [2.696, 6.358, 19.067], [-1.907, 3.293, 19.04], [-1.922, 6.426, 18.973], [-1.888, 9.46, 19.015], [3.086, 4.825, 21.223], [3.066, 7.927, 21.217], [-1.517, 4.879, 21.102], [-1.503, 7.897, 21.146], [0.803, 6.35, 21.204], [0.786, 9.382, 21.173], [-3.799, 6.453, 21.073], [0.781, 3.357, 21.196]]}, "structure_relaxed_in_r2scan": {"lattice_angstrom": [[4.557, 6.128, 0.0], [-4.557, 6.128, 0.0], [2.069, 0.345, 37.99]], "species": ["Au", "Cu", "Cu", "Au", "Cu", "Au", "Au", "Cu", "Au", "Au", "Cu", "Au", "Cu", "Cu", "Au", "Au", "O", "O", "O", "Ga", "Ga", "Ga", "O", "O", "O", "Ga", "Ga", "Ga", "O", "O", "O", "O", "O", "O", "Ga", "Ga", "Ga", "O", "O", "O", "Ga", "Ga", "Ga", "O", "O", "O", "O", "O", "O", "Ga", "Ga", "Ga", "O", "O", "O", "Ga", "Ga", "Ga", "O", "O", "O", "O", "O", "O", "Ga", "Ga", "Ga", "O", "O", "O", "Ga", "Ga", "Ga", "O", "O", "O", "O", "O", "O", "Ga", "Ga", "Ga", "O", "O", "O", "Ga", "Ga", "Ga", "O", "O", "O", "O", "O", "O", "Ga", "Ga", "Ga", "O", "O", "O", "Ga", "Ga", "Ga", "O", "O", "O", "O", "O", "O", "Ga", "Ga", "Ga", "O", "O", "O", "Ga", "Ga", "Ga", "O", "O", "O", "O", "O", "O", "Ga", "Ga", "Ga", "O", "O", "O", "Ga", "Ga", "Ga", "O", "O", "O", "Au", "Au", "Au", "Cu", "Cu", "Cu", "Au", "Au", "Cu", "Au", "Au", "Cu", "Au", "Cu", "Cu", "Au", "Au", "Au", "Au", "Au", "Cu", "Cu", "Cu", "Cu", "Au", "Au", "Au", "Au", "Cu", "Cu", "Cu", "Cu", "Au", "Au", "Au", "Au", "Cu", "Cu", "Cu", "Cu"], "cartesian_positions_angstrom": [[-0.937, 10.764, -14.88], [1.456, 9.353, -14.788], [1.502, 2.874, -14.738], [-0.753, 1.411, -14.738], [-3.067, 5.925, -14.756], [-0.793, 7.553, -14.669], [-0.746, 4.535, -14.651], [1.441, 6.057, -14.678], [1.778, 7.791, -12.806], [-2.859, 7.413, -12.685], [-0.44, 2.843, -12.547], [1.644, 4.324, -12.559], [-0.284, 6.12, -12.504], [3.69, 6.036, -12.508], [-0.37, 9.456, -12.532], [-2.419, 4.525, -12.32], [3.106, 6.26, -10.683], [-3.014, 6.335, -10.682], [-0.006, 6.286, -10.641], [-1.559, 3.427, -10.152], [1.527, 3.43, -10.201], [0.01, 9.467, -10.07], [-0.018, 2.428, -9.984], [1.539, 8.48, -9.813], [-1.545, 8.53, -9.805], [1.552, 6.559, -9.565], [0.02, 0.482, -9.526], [-1.507, 6.609, -9.503], [1.53, 4.705, -8.831], [-1.528, 4.71, -8.811], [0.028, 10.827, -8.82], [3.06, 6.762, -8.114], [-3.05, 6.776, -8.103], [-0.003, 6.762, -8.088], [0.003, 4.887, -7.416], [3.045, 4.881, -7.414], [-3.036, 4.88, -7.404], [-0.001, 2.965, -7.137], [1.52, 9.092, -7.086], [-1.51, 9.1, -7.084], [3.041, 8.098, -6.807], [-3.036, 8.115, -6.801], [0.004, 8.093, -6.789], [-1.518, 5.222, -6.255], [0.002, 11.354, -6.255], [1.523, 5.217, -6.26], [3.041, 7.631, -5.032], [0.001, 7.621, -5.02], [-3.039, 7.634, -5.031], [-1.519, 4.751, -4.484], [0.0, 10.878, -4.484], [1.519, 4.751, -4.484], [-1.519, 9.885, -4.196], [0.0, 3.757, -4.196], [1.519, 9.885, -4.196], [-1.519, 7.976, -3.866], [0.0, 1.848, -3.866], [1.519, 7.976, -3.866], [-1.519, 6.085, -3.178], [0.0, 12.213, -3.178], [1.519, 6.085, -3.178], [3.038, 8.141, -2.462], [0.0, 8.141, -2.462], [-3.038, 8.141, -2.462], [3.038, 6.251, -1.775], [0.0, 6.251, -1.775], [-3.038, 6.251, -1.775], [3.038, 4.341, -1.445], [0.0, 4.341, -1.445], [-3.038, 4.341, -1.445], [-1.519, 3.348, -1.156], [0.0, 9.476, -1.156], [1.519, 3.348, -1.156], [-1.519, 6.604, -0.616], [0.0, 0.476, -0.616], [1.519, 6.604, -0.616], [-1.519, 2.88, 0.616], [0.0, 9.008, 0.616], [1.519, 2.88, 0.616], [-1.519, 6.136, 1.156], [0.0, 0.008, 1.156], [1.519, 6.136, 1.156], [3.038, 5.143, 1.445], [0.0, 5.143, 1.445], [-3.038, 5.143, 1.445], [-1.519, 9.361, 1.775], [0.0, 3.233, 1.775], [1.519, 9.361, 1.775], [-1.519, 7.471, 2.462], [0.0, 1.343, 2.462], [1.519, 7.471, 2.462], [-1.519, 3.399, 3.178], [0.0, 9.527, 3.178], [1.519, 3.399, 3.178], [3.038, 7.636, 3.866], [0.0, 7.636, 3.866], [-3.038, 7.636, 3.866], [3.038, 5.727, 4.196], [0.0, 5.727, 4.196], [-3.038, 5.727, 4.196], [-1.519, 4.734, 4.484], [0.0, 10.861, 4.484], [1.519, 4.734, 4.484], [-1.518, 7.979, 5.034], [-0.0, 1.864, 5.021], [1.518, 7.98, 5.03], [-1.522, 4.264, 6.258], [-0.002, 10.385, 6.256], [1.516, 4.262, 6.258], [-0.002, 1.392, 6.79], [1.518, 7.498, 6.799], [-1.521, 7.51, 6.809], [3.043, 6.509, 7.078], [-3.044, 6.521, 7.095], [-0.002, 6.517, 7.13], [-3.042, 4.605, 7.407], [3.037, 4.598, 7.41], [-0.002, 4.598, 7.418], [-0.01, 2.723, 8.091], [1.499, 8.838, 8.103], [-1.509, 8.847, 8.114], [0.016, 10.906, 8.823], [1.521, 4.773, 8.828], [-1.542, 4.777, 8.824], [-1.52, 2.883, 9.502], [0.003, 8.992, 9.524], [1.534, 2.922, 9.573], [3.0, 7.086, 9.775], [-3.035, 7.127, 9.836], [-0.035, 7.051, 9.953], [-0.01, 0.017, 10.06], [1.514, 6.064, 10.183], [-1.572, 6.051, 10.184], [-0.028, 3.196, 10.653], [1.529, 9.268, 10.689], [-1.466, 9.34, 10.69], [-2.57, 4.916, 12.326], [4.053, 6.228, 12.514], [1.561, 5.087, 12.507], [-0.853, 9.582, 12.508], [-0.395, 3.31, 12.521], [-0.564, 6.512, 12.574], [1.634, 8.061, 12.654], [-2.805, 7.847, 12.809], [1.918, 3.481, 14.674], [-0.34, 4.861, 14.699], [-0.396, 8.017, 14.695], [1.979, 9.516, 14.717], [-0.355, 1.845, 14.755], [1.889, 6.489, 14.723], [-2.623, 6.237, 14.741], [-0.285, 10.89, 14.841], [-2.275, 4.84, 16.877], [-2.296, 7.961, 16.809], [2.28, 4.925, 16.845], [2.325, 7.914, 16.903], [0.034, 0.281, 16.879], [0.01, 3.384, 16.856], [-0.022, 6.446, 16.817], [0.003, 9.387, 16.952], [0.436, 10.974, 19.025], [0.405, 1.883, 18.966], [0.416, 4.899, 18.984], [0.449, 7.864, 19.025], [2.742, 6.352, 19.054], [-1.873, 3.337, 18.992], [-1.899, 6.434, 18.94], [-1.852, 9.506, 18.964], [3.151, 4.83, 21.182], [3.104, 7.965, 21.146], [-1.488, 4.91, 21.047], [-1.462, 7.924, 21.075], [0.856, 6.367, 21.18], [0.832, 9.383, 21.149], [-3.761, 6.507, 21.037], [0.819, 3.372, 21.172]]}}, {"contact_face": "(001)", "contact_strains_percent": [3.9, -4.4], "area_angstrom2": 74.5, "formula": "Au38Cu43Ga64O96", "electron_barrier_eV": 1.4, "hole_barrier_eV": 2.79, "interface_energy_J_per_m2": 1.81, "k_mesh": [4, 2, 1], "largest_force_eV_per_angstrom": 0.089, "relaxation_settled": true, "thickest_mixed_layer_angstrom": 0.0, "contact_atoms": 81, "contact_atoms_over_3.6_angstrom_from_the_semiconductors": 57, "structure_from_the_learned_potential": {"lattice_angstrom": [[-1.519, 6.128, 0.0], [-12.153, 0.0, 0.0], [-4.768, 0.853, 38.732]], "species": ["Au", "Au", "Au", "Au", "Au", "Au", "Au", "Au", "Au", "Cu", "Au", "Cu", "Cu", "Cu", "Cu", "Cu", "Cu", "Cu", "O", "O", "O", "O", "Ga", "Ga", "Ga", "Ga", "O", "O", "O", "O", "Ga", "Ga", "Ga", "Ga", "O", "O", "O", "O", "O", "O", "O", "O", "Ga", "Ga", "Ga", "Ga", "O", "O", "O", "O", "Ga", "Ga", "Ga", "Ga", "O", "O", "O", "O", "O", "O", "O", "O", "Ga", "Ga", "Ga", "Ga", "O", "O", "O", "O", "Ga", "Ga", "Ga", "Ga", "O", "O", "O", "O", "O", "O", "O", "O", "Ga", "Ga", "Ga", "Ga", "O", "O", "O", "O", "Ga", "Ga", "Ga", "Ga", "O", "O", "O", "O", "O", "O", "O", "O", "Ga", "Ga", "Ga", "Ga", "O", "O", "O", "O", "Ga", "Ga", "Ga", "Ga", "O", "O", "O", "O", "O", "O", "O", "O", "Ga", "Ga", "Ga", "Ga", "O", "O", "O", "O", "Ga", "Ga", "Ga", "Ga", "O", "O", "O", "O", "O", "O", "O", "O", "Ga", "Ga", "Ga", "Ga", "O", "O", "O", "O", "Ga", "Ga", "Ga", "Ga", "O", "O", "O", "O", "O", "O", "O", "O", "Ga", "Ga", "Ga", "Ga", "O", "O", "O", "O", "Ga", "Ga", "Ga", "Ga", "O", "O", "O", "O", "Cu", "Cu", "Cu", "Cu", "Cu", "Cu", "Cu", "Au", "Cu", "Au", "Au", "Au", "Au", "Au", "Au", "Au", "Au", "Au", "Cu", "Cu", "Cu", "Cu", "Cu", "Cu", "Cu", "Cu", "Cu", "Au", "Au", "Au", "Au", "Au", "Au", "Au", "Au", "Au", "Cu", "Cu", "Cu", "Cu", "Cu", "Cu", "Cu", "Cu", "Cu", "Au", "Au", "Au", "Au", "Au", "Au", "Au", "Au", "Au", "Cu", "Cu", "Cu", "Cu", "Cu", "Cu", "Cu", "Cu", "Cu"], "cartesian_positions_angstrom": [[-10.108, 5.477, -14.15], [-8.227, 3.338, -14.127], [-12.498, 3.211, -14.088], [-2.507, 1.178, -14.11], [-6.435, 1.251, -14.126], [-2.119, 5.351, -14.066], [-6.12, 5.369, -14.072], [-10.604, 1.149, -14.018], [-4.33, 3.273, -14.03], [-2.336, 3.278, -12.396], [-10.355, 3.393, -12.369], [-6.258, 3.422, -12.285], [-4.484, 1.305, -12.288], [-8.206, 1.475, -12.214], [-0.679, 1.307, -12.204], [-4.055, 5.08, -12.052], [-8.276, 4.988, -12.02], [-12.526, 4.888, -11.989], [-7.577, 0.199, -10.796], [-1.546, 0.176, -10.778], [-4.548, 0.225, -10.721], [-10.668, 0.12, -10.688], [-4.56, 3.442, -10.239], [-7.583, 3.42, -10.196], [-1.491, 3.403, -10.174], [-10.621, 3.244, -9.975], [-3.046, 2.421, -9.866], [-6.06, 2.414, -9.809], [-12.189, 2.307, -9.799], [-9.042, 2.307, -9.797], [-9.119, 0.382, -9.547], [-6.063, 0.493, -9.524], [-3.052, 0.501, -9.513], [-12.16, 0.395, -9.486], [-4.561, 4.719, -8.857], [-7.604, 4.719, -8.85], [-1.524, 4.674, -8.81], [-10.621, 4.67, -8.816], [-7.593, 0.607, -8.131], [-1.524, 0.616, -8.123], [-4.558, 0.631, -8.104], [-10.626, 0.605, -8.094], [-6.076, 4.861, -7.426], [-3.055, 4.843, -7.415], [-9.099, 4.864, -7.398], [-12.156, 4.859, -7.373], [-6.085, 2.952, -7.102], [-9.121, 2.948, -7.102], [-12.143, 2.943, -7.098], [-3.037, 2.939, -7.106], [-7.6, 1.947, -6.814], [-1.516, 1.949, -6.802], [-4.565, 1.962, -6.794], [-10.629, 1.938, -6.782], [-1.53, 5.221, -6.26], [-10.628, 5.226, -6.257], [-7.59, 5.224, -6.262], [-4.56, 5.213, -6.267], [-10.634, 1.471, -5.02], [-7.598, 1.482, -5.037], [-4.558, 1.484, -5.027], [-1.518, 1.481, -5.031], [-1.519, 4.751, -4.484], [-10.634, 4.751, -4.484], [-7.596, 4.751, -4.484], [-4.557, 4.751, -4.484], [-12.153, 3.757, -4.196], [-9.115, 3.757, -4.196], [-6.076, 3.757, -4.196], [-3.038, 3.757, -4.196], [-12.153, 1.848, -3.866], [-9.115, 1.848, -3.866], [-6.076, 1.848, -3.866], [-3.038, 1.848, -3.866], [-1.519, 6.085, -3.178], [-10.634, 6.085, -3.178], [-7.596, 6.085, -3.178], [-4.557, 6.085, -3.178], [-10.634, 2.013, -2.462], [-7.596, 2.013, -2.462], [-4.557, 2.013, -2.462], [-1.519, 2.013, -2.462], [-10.634, 0.123, -1.775], [-7.596, 0.123, -1.775], [-4.557, 0.123, -1.775], [-1.519, 0.123, -1.775], [-12.153, 4.341, -1.445], [-9.115, 4.341, -1.445], [-6.076, 4.341, -1.445], [-3.038, 4.341, -1.445], [-10.634, 3.348, -1.156], [-7.596, 3.348, -1.156], [-4.557, 3.348, -1.156], [-1.519, 3.348, -1.156], [-12.153, 0.476, -0.616], [-9.115, 0.476, -0.616], [-6.076, 0.476, -0.616], [-3.038, 0.476, -0.616], [-10.634, 2.88, 0.616], [-7.596, 2.88, 0.616], [-4.557, 2.88, 0.616], [-1.519, 2.88, 0.616], [-12.153, 0.008, 1.156], [-9.115, 0.008, 1.156], [-6.076, 0.008, 1.156], [-3.038, 0.008, 1.156], [-12.153, 5.143, 1.445], [-9.115, 5.143, 1.445], [-6.076, 5.143, 1.445], [-3.038, 5.143, 1.445], [-12.153, 3.233, 1.775], [-9.115, 3.233, 1.775], [-6.076, 3.233, 1.775], [-3.038, 3.233, 1.775], [-12.153, 1.343, 2.462], [-9.115, 1.343, 2.462], [-6.076, 1.343, 2.462], [-3.038, 1.343, 2.462], [-10.634, 3.399, 3.178], [-7.596, 3.399, 3.178], [-4.557, 3.399, 3.178], [-1.519, 3.399, 3.178], [-10.634, 1.509, 3.866], [-7.596, 1.509, 3.866], [-4.557, 1.509, 3.866], [-1.519, 1.509, 3.866], [-12.153, 5.727, 4.196], [-9.115, 5.727, 4.196], [-6.076, 5.727, 4.196], [-3.038, 5.727, 4.196], [-10.634, 4.734, 4.484], [-7.596, 4.734, 4.484], [-4.557, 4.734, 4.484], [-1.519, 4.734, 4.484], [-12.154, 1.876, 5.032], [-9.114, 1.874, 5.027], [-6.074, 1.876, 5.037], [-3.038, 1.886, 5.02], [-10.632, 4.273, 6.268], [-7.602, 4.263, 6.263], [-4.564, 4.261, 6.258], [-1.509, 4.266, 6.261], [-3.042, 1.419, 6.782], [-9.106, 1.396, 6.793], [-12.155, 1.408, 6.802], [-6.071, 1.41, 6.814], [-7.586, 0.405, 7.1], [-1.528, 0.414, 7.097], [-10.634, 0.418, 7.104], [-4.55, 0.409, 7.101], [-3.037, 4.626, 7.374], [-6.093, 4.621, 7.399], [-12.138, 4.641, 7.415], [-9.116, 4.624, 7.427], [-3.047, 2.752, 8.093], [-9.115, 2.726, 8.102], [-12.148, 2.741, 8.122], [-6.081, 2.75, 8.13], [-4.573, 4.815, 8.816], [-1.517, 4.811, 8.811], [-7.589, 4.766, 8.852], [-10.634, 4.764, 8.858], [-1.516, 2.961, 9.482], [-10.623, 2.856, 9.513], [-7.612, 2.863, 9.521], [-4.557, 2.974, 9.547], [-4.629, 1.048, 9.795], [-1.484, 1.05, 9.798], [-7.61, 0.941, 9.804], [-10.628, 0.936, 9.86], [-3.049, 0.112, 9.978], [-1.547, 6.084, 10.171], [-7.607, 6.067, 10.196], [-10.632, 6.047, 10.234], [-3.008, 3.234, 10.685], [-9.124, 3.127, 10.72], [-12.132, 3.179, 10.777], [-6.099, 3.154, 10.796], [-2.683, 4.596, 11.987], [-6.942, 4.482, 12.021], [-11.155, 4.413, 12.046], [-0.844, 2.048, 12.199], [-5.487, 1.877, 12.21], [-8.954, 6.064, 12.277], [-9.202, 2.048, 12.284], [-4.858, 6.081, 12.365], [-11.356, 0.077, 12.398], [-9.359, 0.084, 14.03], [-3.089, 2.204, 14.018], [-9.089, 4.116, 14.067], [-13.092, 4.131, 14.064], [-7.254, 2.108, 14.124], [-11.181, 2.18, 14.11], [-1.195, 0.148, 14.086], [-5.464, 0.019, 14.121], [-5.102, 4.006, 14.156], [-9.233, 2.086, 15.888], [-7.421, 0.035, 15.902], [-7.096, 4.146, 15.872], [-1.113, 2.127, 15.83], [-11.371, 0.07, 15.843], [-11.079, 4.202, 15.861], [-5.154, 2.03, 15.828], [-3.315, 0.073, 15.755], [-2.985, 4.193, 15.781], [-9.07, 4.138, 17.662], [-7.183, 2.111, 17.616], [-5.319, 0.063, 17.594], [-13.135, 4.145, 17.599], [-11.273, 2.107, 17.618], [-9.414, 0.059, 17.662], [-4.992, 4.149, 17.566], [-3.145, 2.112, 17.584], [-1.306, 0.064, 17.562], [-9.23, 2.105, 19.366], [-7.331, 0.08, 19.357], [-6.982, 4.159, 19.358], [-1.155, 2.093, 19.37], [-11.476, 0.052, 19.374], [-11.13, 4.132, 19.375], [-5.151, 2.12, 19.362], [-3.304, 0.057, 19.363], [-3.0, 4.154, 19.368], [-9.044, 4.152, 21.068], [-7.184, 2.104, 21.114], [-5.323, 0.066, 21.131], [-13.139, 4.147, 21.141], [-11.275, 2.1, 21.117], [-9.389, 0.073, 21.071], [-4.998, 4.146, 21.171], [-3.16, 2.099, 21.147], [-1.312, 0.062, 21.165], [-9.225, 2.128, 22.844], [-7.38, 0.01, 22.868], [-7.09, 4.143, 22.887], [-1.155, 2.176, 22.904], [-11.365, 0.068, 22.859], [-11.036, 4.178, 22.83], [-5.193, 2.083, 22.902], [-3.321, 0.021, 22.949], [-2.994, 4.14, 22.976]]}, "structure_relaxed_in_r2scan": {"lattice_angstrom": [[-1.519, 6.128, 0.0], [-12.153, 0.0, 0.0], [-4.788, 0.844, 38.703]], "species": ["Au", "Au", "Au", "Au", "Au", "Au", "Au", "Au", "Au", "Cu", "Au", "Cu", "Cu", "Cu", "Cu", "Cu", "Cu", "Cu", "O", "O", "O", "O", "Ga", "Ga", "Ga", "Ga", "O", "O", "O", "O", "Ga", "Ga", "Ga", "Ga", "O", "O", "O", "O", "O", "O", "O", "O", "Ga", "Ga", "Ga", "Ga", "O", "O", "O", "O", "Ga", "Ga", "Ga", "Ga", "O", "O", "O", "O", "O", "O", "O", "O", "Ga", "Ga", "Ga", "Ga", "O", "O", "O", "O", "Ga", "Ga", "Ga", "Ga", "O", "O", "O", "O", "O", "O", "O", "O", "Ga", "Ga", "Ga", "Ga", "O", "O", "O", "O", "Ga", "Ga", "Ga", "Ga", "O", "O", "O", "O", "O", "O", "O", "O", "Ga", "Ga", "Ga", "Ga", "O", "O", "O", "O", "Ga", "Ga", "Ga", "Ga", "O", "O", "O", "O", "O", "O", "O", "O", "Ga", "Ga", "Ga", "Ga", "O", "O", "O", "O", "Ga", "Ga", "Ga", "Ga", "O", "O", "O", "O", "O", "O", "O", "O", "Ga", "Ga", "Ga", "Ga", "O", "O", "O", "O", "Ga", "Ga", "Ga", "Ga", "O", "O", "O", "O", "O", "O", "O", "O", "Ga", "Ga", "Ga", "Ga", "O", "O", "O", "O", "Ga", "Ga", "Ga", "Ga", "O", "O", "O", "O", "Cu", "Cu", "Cu", "Cu", "Cu", "Cu", "Cu", "Au", "Cu", "Au", "Au", "Au", "Au", "Au", "Au", "Au", "Au", "Au", "Cu", "Cu", "Cu", "Cu", "Cu", "Cu", "Cu", "Cu", "Cu", "Au", "Au", "Au", "Au", "Au", "Au", "Au", "Au", "Au", "Cu", "Cu", "Cu", "Cu", "Cu", "Cu", "Cu", "Cu", "Cu", "Au", "Au", "Au", "Au", "Au", "Au", "Au", "Au", "Au", "Cu", "Cu", "Cu", "Cu", "Cu", "Cu", "Cu", "Cu", "Cu"], "cartesian_positions_angstrom": [[-10.052, 5.494, -14.164], [-8.19, 3.352, -14.135], [-12.511, 3.165, -14.067], [-2.504, 1.166, -14.106], [-6.413, 1.258, -14.121], [-2.109, 5.333, -14.048], [-6.094, 5.386, -14.063], [-10.607, 1.095, -13.946], [-4.323, 3.273, -14.072], [-2.368, 3.255, -12.394], [-10.33, 3.406, -12.401], [-6.221, 3.44, -12.29], [-4.47, 1.328, -12.284], [-8.22, 1.438, -12.262], [-0.675, 1.236, -12.22], [-4.058, 5.077, -12.045], [-8.264, 5.01, -12.037], [-12.524, 4.861, -11.987], [-7.577, 0.212, -10.791], [-1.547, 0.181, -10.755], [-4.542, 0.25, -10.71], [-10.673, 0.089, -10.666], [-4.563, 3.44, -10.227], [-7.592, 3.421, -10.207], [-1.497, 3.409, -10.174], [-10.632, 3.27, -10.019], [-3.046, 2.427, -9.828], [-6.068, 2.414, -9.802], [-12.187, 2.313, -9.8], [-9.062, 2.315, -9.808], [-9.12, 0.392, -9.558], [-6.065, 0.501, -9.531], [-3.051, 0.514, -9.507], [-12.161, 0.404, -9.485], [-4.563, 4.729, -8.834], [-7.604, 4.725, -8.838], [-1.531, 4.68, -8.789], [-10.62, 4.675, -8.808], [-7.594, 0.617, -8.124], [-1.527, 0.627, -8.109], [-4.56, 0.64, -8.093], [-10.629, 0.613, -8.086], [-6.078, 4.874, -7.434], [-3.055, 4.858, -7.418], [-9.1, 4.874, -7.413], [-12.156, 4.872, -7.386], [-6.085, 2.965, -7.083], [-9.118, 2.959, -7.089], [-12.146, 2.957, -7.082], [-3.04, 2.955, -7.078], [-7.6, 1.957, -6.819], [-1.518, 1.964, -6.804], [-4.566, 1.973, -6.795], [-10.629, 1.953, -6.79], [-1.53, 5.222, -6.25], [-10.627, 5.222, -6.252], [-7.592, 5.222, -6.256], [-4.562, 5.215, -6.257], [-10.634, 1.491, -5.018], [-7.598, 1.499, -5.032], [-4.558, 1.498, -5.021], [-1.518, 1.498, -5.026], [-1.519, 4.751, -4.484], [-10.634, 4.751, -4.484], [-7.596, 4.751, -4.484], [-4.557, 4.751, -4.484], [-12.153, 3.757, -4.196], [-9.115, 3.757, -4.196], [-6.076, 3.757, -4.196], [-3.038, 3.757, -4.196], [-12.153, 1.848, -3.866], [-9.115, 1.848, -3.866], [-6.076, 1.848, -3.866], [-3.038, 1.848, -3.866], [-1.519, 6.085, -3.178], [-10.634, 6.085, -3.178], [-7.596, 6.085, -3.178], [-4.557, 6.085, -3.178], [-10.634, 2.013, -2.462], [-7.596, 2.013, -2.462], [-4.557, 2.013, -2.462], [-1.519, 2.013, -2.462], [-10.634, 0.123, -1.775], [-7.596, 0.123, -1.775], [-4.557, 0.123, -1.775], [-1.519, 0.123, -1.775], [-12.153, 4.341, -1.445], [-9.115, 4.341, -1.445], [-6.076, 4.341, -1.445], [-3.038, 4.341, -1.445], [-10.634, 3.348, -1.156], [-7.596, 3.348, -1.156], [-4.557, 3.348, -1.156], [-1.519, 3.348, -1.156], [-12.153, 0.476, -0.616], [-9.115, 0.476, -0.616], [-6.076, 0.476, -0.616], [-3.038, 0.476, -0.616], [-10.634, 2.88, 0.616], [-7.596, 2.88, 0.616], [-4.557, 2.88, 0.616], [-1.519, 2.88, 0.616], [-12.153, 0.008, 1.156], [-9.115, 0.008, 1.156], [-6.076, 0.008, 1.156], [-3.038, 0.008, 1.156], [-12.153, 5.143, 1.445], [-9.115, 5.143, 1.445], [-6.076, 5.143, 1.445], [-3.038, 5.143, 1.445], [-12.153, 3.233, 1.775], [-9.115, 3.233, 1.775], [-6.076, 3.233, 1.775], [-3.038, 3.233, 1.775], [-12.153, 1.343, 2.462], [-9.115, 1.343, 2.462], [-6.076, 1.343, 2.462], [-3.038, 1.343, 2.462], [-10.634, 3.399, 3.178], [-7.596, 3.399, 3.178], [-4.557, 3.399, 3.178], [-1.519, 3.399, 3.178], [-10.634, 1.509, 3.866], [-7.596, 1.509, 3.866], [-4.557, 1.509, 3.866], [-1.519, 1.509, 3.866], [-12.153, 5.727, 4.196], [-9.115, 5.727, 4.196], [-6.076, 5.727, 4.196], [-3.038, 5.727, 4.196], [-10.634, 4.734, 4.484], [-7.596, 4.734, 4.484], [-4.557, 4.734, 4.484], [-1.519, 4.734, 4.484], [-12.155, 1.857, 5.026], [-9.114, 1.858, 5.021], [-6.075, 1.856, 5.033], [-3.038, 1.865, 5.018], [-10.63, 4.269, 6.257], [-7.6, 4.262, 6.256], [-4.565, 4.261, 6.252], [-1.509, 4.262, 6.25], [-3.044, 1.402, 6.791], [-9.106, 1.382, 6.795], [-12.155, 1.391, 6.804], [-6.073, 1.399, 6.819], [-7.588, 0.39, 7.084], [-1.527, 0.399, 7.082], [-10.632, 0.4, 7.078], [-4.554, 0.397, 7.089], [-3.036, 4.611, 7.386], [-6.092, 4.609, 7.413], [-12.137, 4.626, 7.419], [-9.114, 4.609, 7.435], [-3.044, 2.742, 8.086], [-9.113, 2.714, 8.093], [-12.147, 2.728, 8.109], [-6.079, 2.739, 8.125], [-4.572, 4.808, 8.808], [-1.509, 4.804, 8.789], [-7.588, 4.758, 8.838], [-10.629, 4.755, 8.834], [-1.513, 2.952, 9.485], [-10.622, 2.842, 9.508], [-7.608, 2.854, 9.531], [-4.554, 2.964, 9.559], [-4.612, 1.04, 9.807], [-1.487, 1.042, 9.801], [-7.605, 0.94, 9.802], [-10.628, 0.929, 9.83], [-3.041, 0.085, 10.02], [-1.543, 6.075, 10.174], [-7.6, 6.062, 10.207], [-10.63, 6.043, 10.227], [-3.001, 3.266, 10.667], [-9.131, 3.106, 10.71], [-12.128, 3.174, 10.756], [-6.097, 3.143, 10.792], [-2.673, 4.625, 11.986], [-6.935, 4.471, 12.038], [-11.142, 4.41, 12.047], [-0.85, 2.122, 12.221], [-5.458, 1.918, 12.264], [-8.975, 6.044, 12.29], [-9.207, 2.03, 12.286], [-4.869, 6.077, 12.402], [-11.312, 0.103, 12.397], [-9.355, 0.085, 14.073], [-3.073, 2.26, 13.948], [-9.104, 4.098, 14.065], [-13.09, 4.151, 14.049], [-7.265, 2.099, 14.123], [-11.175, 2.191, 14.107], [-1.169, 0.191, 14.068], [-5.488, 0.005, 14.137], [-5.145, 3.991, 14.168], [-9.232, 2.08, 15.911], [-7.426, 0.028, 15.928], [-7.132, 4.147, 15.892], [-1.129, 2.142, 15.823], [-11.377, 0.066, 15.851], [-11.08, 4.21, 15.878], [-5.137, 2.014, 15.815], [-3.301, 0.088, 15.713], [-2.985, 4.212, 15.759], [-9.082, 4.128, 17.677], [-7.173, 2.116, 17.615], [-5.301, 0.076, 17.582], [-13.152, 4.136, 17.597], [-11.284, 2.103, 17.614], [-9.425, 0.058, 17.669], [-4.993, 4.145, 17.529], [-3.148, 2.11, 17.572], [-1.317, 0.066, 17.534], [-9.233, 2.1, 19.352], [-7.315, 0.074, 19.337], [-6.957, 4.17, 19.339], [-1.165, 2.071, 19.355], [-11.508, 0.031, 19.367], [-11.151, 4.126, 19.369], [-5.146, 2.13, 19.35], [-3.298, 0.044, 19.351], [-3.014, 4.157, 19.355], [-9.041, 4.143, 21.036], [-7.181, 2.097, 21.09], [-5.313, 0.064, 21.108], [-13.164, 4.125, 21.124], [-11.292, 2.084, 21.091], [-9.384, 0.073, 21.028], [-4.995, 4.135, 21.171], [-3.164, 2.091, 21.134], [-1.319, 0.055, 21.176], [-9.234, 2.121, 22.794], [-7.386, -0.009, 22.826], [-7.089, 4.135, 22.853], [-1.176, 2.186, 22.891], [-11.334, 0.054, 22.814], [-11.04, 4.173, 22.778], [-5.184, 2.058, 22.882], [-3.328, -0.012, 22.946], [-3.012, 4.113, 22.993]]}}, {"contact_face": "(100)", "contact_strains_percent": [5.9, -0.2], "area_angstrom2": 74.5, "formula": "Au29Cu30Ga64O96", "electron_barrier_eV": 1.55, "hole_barrier_eV": 2.63, "interface_energy_J_per_m2": 1.77, "rough_electron_barriers_at_the_semiconductors_upper_and_lower_faces_from_the_field_in_its_middle_eV": [1.66, 1.45], "k_mesh": [4, 4, 1], "largest_force_eV_per_angstrom": 0.078, "relaxation_settled": true, "thickest_mixed_layer_angstrom": 0.0, "contact_atoms": 59, "contact_atoms_over_3.6_angstrom_from_the_semiconductors": 35, "structure_from_the_learned_potential": {"lattice_angstrom": [[4.557, 6.128, 0.0], [-7.596, 6.128, 0.0], [1.604, -4.482, 34.906]], "species": ["Cu", "Cu", "Cu", "Cu", "Cu", "Cu", "Cu", "Au", "Au", "Au", "Au", "Au", "Au", "Au", "Cu", "Cu", "Cu", "Cu", "Cu", "Au", "O", "O", "O", "O", "Ga", "Ga", "Ga", "O", "Ga", "O", "O", "O", "Ga", "Ga", "Ga", "Ga", "O", "O", "O", "O", "O", "O", "O", "O", "Ga", "Ga", "Ga", "Ga", "O", "O", "O", "O", "Ga", "Ga", "Ga", "Ga", "O", "O", "O", "O", "O", "O", "O", "O", "Ga", "Ga", "Ga", "Ga", "O", "O", "O", "O", "Ga", "Ga", "Ga", "Ga", "O", "O", "O", "O", "O", "O", "O", "O", "Ga", "Ga", "Ga", "Ga", "O", "O", "O", "O", "Ga", "Ga", "Ga", "Ga", "O", "O", "O", "O", "O", "O", "O", "O", "Ga", "Ga", "Ga", "Ga", "O", "O", "O", "O", "Ga", "Ga", "Ga", "Ga", "O", "O", "O", "O", "O", "O", "O", "O", "Ga", "Ga", "Ga", "Ga", "O", "O", "O", "O", "Ga", "Ga", "Ga", "Ga", "O", "O", "O", "O", "O", "O", "O", "O", "Ga", "Ga", "Ga", "Ga", "O", "O", "O", "O", "Ga", "Ga", "Ga", "Ga", "O", "O", "O", "O", "O", "O", "O", "O", "Ga", "Ga", "Ga", "Ga", "O", "O", "O", "O", "Ga", "Ga", "Ga", "Ga", "O", "O", "O", "O", "Cu", "Cu", "Cu", "Cu", "Au", "Au", "Au", "Au", "Au", "Au", "Au", "Cu", "Cu", "Cu", "Cu", "Cu", "Cu", "Cu", "Au", "Au", "Au", "Au", "Au", "Au", "Au", "Cu", "Cu", "Cu", "Cu", "Cu", "Cu", "Cu", "Au", "Au", "Au", "Au", "Au", "Au", "Au"], "cartesian_positions_angstrom": [[-3.542, 3.05, -14.934], [-1.801, 10.085, -14.937], [-2.662, 6.646, -14.909], [-5.464, 7.458, -14.834], [0.064, 5.688, -14.806], [2.83, 4.833, -14.791], [-0.733, 2.235, -14.75], [-7.398, 6.083, -13.632], [-4.372, 5.15, -13.627], [1.862, 7.111, -13.496], [-0.849, 7.992, -13.491], [-3.693, 8.844, -13.38], [1.123, 3.453, -13.118], [-1.843, 3.958, -12.94], [-2.683, 6.558, -12.376], [-0.021, 5.689, -12.355], [-5.485, 7.261, -12.27], [2.936, 4.931, -12.035], [-0.701, 1.756, -12.028], [-1.682, 10.249, -11.996], [3.1, 6.372, -10.752], [-6.056, 6.313, -10.681], [0.005, 6.259, -10.584], [-3.022, 6.119, -10.587], [1.535, 3.474, -10.328], [-1.621, 3.544, -10.306], [-0.149, 9.479, -10.133], [-0.045, 2.478, -10.103], [-3.031, 9.443, -10.073], [1.455, 8.587, -10.045], [-4.589, 8.485, -10.001], [-1.57, 8.407, -9.612], [1.535, 6.64, -9.542], [-4.542, 6.547, -9.489], [0.033, 0.482, -9.492], [-1.515, 6.523, -9.455], [1.566, 4.694, -8.896], [-3.055, 10.827, -8.823], [-1.52, 4.653, -8.816], [-4.61, 4.662, -8.798], [3.04, 6.796, -8.166], [-6.096, 6.765, -8.116], [0.035, 6.729, -8.069], [-3.077, 6.713, -8.061], [3.038, 4.846, -7.444], [0.016, 4.843, -7.431], [-3.054, 4.834, -7.394], [-1.53, 10.975, -7.389], [0.01, 2.932, -7.17], [-4.541, 9.056, -7.151], [-3.055, 2.927, -7.137], [-1.528, 9.075, -7.022], [-1.518, 1.97, -6.812], [-6.068, 8.093, -6.801], [-0.009, 8.066, -6.78], [-3.039, 8.06, -6.777], [-3.055, 11.36, -6.266], [-4.569, 5.221, -6.253], [1.536, 5.185, -6.281], [-1.514, 5.186, -6.27], [0.004, 7.594, -5.016], [-1.518, 1.496, -5.043], [-3.043, 7.593, -5.013], [-6.076, 7.622, -5.034], [-3.038, 10.878, -4.484], [-4.557, 4.751, -4.484], [1.519, 4.751, -4.484], [-1.519, 4.751, -4.484], [0.0, 3.757, -4.196], [-4.557, 9.885, -4.196], [-3.038, 3.757, -4.196], [-1.519, 9.885, -4.196], [0.0, 1.848, -3.866], [-4.557, 7.976, -3.866], [1.519, 7.976, -3.866], [-1.519, 7.976, -3.866], [-3.038, 12.213, -3.178], [-4.557, 6.085, -3.178], [1.519, 6.085, -3.178], [-1.519, 6.085, -3.178], [0.0, 8.141, -2.462], [-1.519, 2.013, -2.462], [-3.038, 8.141, -2.462], [-6.076, 8.141, -2.462], [0.0, 6.251, -1.775], [3.038, 6.251, -1.775], [-3.038, 6.251, -1.775], [-6.076, 6.251, -1.775], [0.0, 4.341, -1.445], [3.038, 4.341, -1.445], [-3.038, 4.341, -1.445], [-1.519, 10.469, -1.445], [0.0, 9.476, -1.156], [-1.519, 3.348, -1.156], [-3.038, 9.476, -1.156], [1.519, 3.348, -1.156], [0.0, 0.476, -0.616], [-4.557, 6.604, -0.616], [1.519, 6.604, -0.616], [-1.519, 6.604, -0.616], [0.0, 9.008, 0.616], [-1.519, 2.88, 0.616], [-3.038, 9.008, 0.616], [1.519, 2.88, 0.616], [0.0, 0.008, 1.156], [-4.557, 6.136, 1.156], [1.519, 6.136, 1.156], [-1.519, 6.136, 1.156], [0.0, 5.143, 1.445], [3.038, 5.143, 1.445], [-3.038, 5.143, 1.445], [-6.076, 5.143, 1.445], [0.0, 3.233, 1.775], [-4.557, 9.361, 1.775], [-3.038, 3.233, 1.775], [-1.519, 9.361, 1.775], [0.0, 1.343, 2.462], [-4.557, 7.471, 2.462], [1.519, 7.471, 2.462], [-1.519, 7.471, 2.462], [0.0, 9.527, 3.178], [-1.519, 3.399, 3.178], [-3.038, 9.527, 3.178], [1.519, 3.399, 3.178], [0.0, 7.636, 3.866], [-1.519, 1.509, 3.866], [-3.038, 7.636, 3.866], [-6.076, 7.636, 3.866], [0.0, 5.727, 4.196], [3.038, 5.727, 4.196], [-3.038, 5.727, 4.196], [-6.076, 5.727, 4.196], [-4.557, 4.734, 4.484], [-1.519, 4.734, 4.484], [-3.038, 10.861, 4.484], [1.519, 4.734, 4.484], [0.001, 1.875, 5.029], [-4.556, 7.999, 5.026], [1.519, 8.014, 5.017], [-1.52, 8.011, 5.017], [-4.564, 4.292, 6.273], [-1.513, 4.267, 6.26], [-3.042, 10.413, 6.271], [1.525, 4.262, 6.259], [-1.515, 7.529, 6.777], [-4.556, 7.517, 6.79], [1.521, 7.549, 6.784], [-0.002, 1.41, 6.801], [0.007, 6.545, 7.081], [-3.031, 6.539, 7.109], [3.033, 6.556, 7.109], [-6.082, 6.554, 7.128], [0.01, 4.636, 7.402], [-3.035, 4.631, 7.411], [3.038, 4.642, 7.418], [-1.529, 10.774, 7.433], [-1.534, 8.858, 8.078], [-3.039, 2.751, 8.085], [-4.561, 8.846, 8.102], [0.013, 2.738, 8.121], [-1.503, 4.811, 8.812], [1.543, 4.812, 8.807], [-4.594, 4.806, 8.864], [-3.047, 10.926, 8.861], [-3.053, 8.976, 9.458], [-0.001, 9.046, 9.486], [1.513, 2.873, 9.504], [-1.498, 2.934, 9.532], [0.008, 7.126, 9.82], [-3.079, 7.062, 9.899], [3.082, 7.146, 9.89], [-6.09, 7.096, 9.964], [-1.513, 6.131, 10.126], [1.55, 6.166, 10.102], [-4.584, 6.065, 10.261], [-3.042, 12.212, 10.248], [-3.036, 3.264, 10.6], [-1.541, 9.189, 10.638], [-4.557, 9.297, 10.659], [0.033, 3.287, 10.69], [0.274, 4.86, 11.751], [2.806, 4.617, 11.841], [-2.172, 10.347, 11.937], [-3.233, 3.134, 12.43], [-2.042, 5.414, 12.531], [-4.761, 5.558, 12.792], [1.63, 6.71, 12.874], [-0.085, 0.149, 13.0], [-1.026, 7.999, 13.052], [-3.891, 8.474, 13.056], [0.87, 2.802, 13.061], [-1.383, 2.308, 14.245], [2.617, 4.641, 14.368], [-0.17, 5.532, 14.34], [-2.172, 10.059, 14.435], [-5.739, 7.229, 14.634], [-3.074, 6.557, 14.613], [0.675, 9.121, 14.663], [-4.897, 5.116, 15.853], [-1.174, 7.765, 15.852], [-2.049, 4.398, 15.744], [4.418, 6.054, 15.84], [-3.995, 8.74, 15.872], [1.668, 6.866, 15.744], [0.708, 3.379, 15.745], [-2.171, 10.025, 17.285], [-3.101, 6.476, 17.278], [0.683, 9.135, 17.263], [2.593, 4.728, 17.204], [-5.867, 7.318, 17.288], [-0.186, 5.583, 17.173], [-1.12, 2.14, 17.185], [-4.919, 5.144, 18.772], [-1.19, 7.785, 18.567], [-2.08, 4.35, 18.628], [4.444, 6.039, 18.747], [-4.012, 8.662, 18.626], [1.651, 6.927, 18.538], [0.747, 3.416, 18.546]]}, "structure_relaxed_in_r2scan": {"lattice_angstrom": [[4.557, 6.128, 0.0], [-7.596, 6.128, 0.0], [1.584, -4.368, 34.882]], "species": ["Cu", "Cu", "Cu", "Cu", "Cu", "Cu", "Cu", "Au", "Au", "Au", "Au", "Au", "Au", "Au", "Cu", "Cu", "Cu", "Cu", "Cu", "Au", "O", "O", "O", "O", "Ga", "Ga", "Ga", "O", "Ga", "O", "O", "O", "Ga", "Ga", "Ga", "Ga", "O", "O", "O", "O", "O", "O", "O", "O", "Ga", "Ga", "Ga", "Ga", "O", "O", "O", "O", "Ga", "Ga", "Ga", "Ga", "O", "O", "O", "O", "O", "O", "O", "O", "Ga", "Ga", "Ga", "Ga", "O", "O", "O", "O", "Ga", "Ga", "Ga", "Ga", "O", "O", "O", "O", "O", "O", "O", "O", "Ga", "Ga", "Ga", "Ga", "O", "O", "O", "O", "Ga", "Ga", "Ga", "Ga", "O", "O", "O", "O", "O", "O", "O", "O", "Ga", "Ga", "Ga", "Ga", "O", "O", "O", "O", "Ga", "Ga", "Ga", "Ga", "O", "O", "O", "O", "O", "O", "O", "O", "Ga", "Ga", "Ga", "Ga", "O", "O", "O", "O", "Ga", "Ga", "Ga", "Ga", "O", "O", "O", "O", "O", "O", "O", "O", "Ga", "Ga", "Ga", "Ga", "O", "O", "O", "O", "Ga", "Ga", "Ga", "Ga", "O", "O", "O", "O", "O", "O", "O", "O", "Ga", "Ga", "Ga", "Ga", "O", "O", "O", "O", "Ga", "Ga", "Ga", "Ga", "O", "O", "O", "O", "Cu", "Cu", "Cu", "Cu", "Au", "Au", "Au", "Au", "Au", "Au", "Au", "Cu", "Cu", "Cu", "Cu", "Cu", "Cu", "Cu", "Au", "Au", "Au", "Au", "Au", "Au", "Au", "Cu", "Cu", "Cu", "Cu", "Cu", "Cu", "Cu", "Au", "Au", "Au", "Au", "Au", "Au", "Au"], "cartesian_positions_angstrom": [[-3.528, 2.961, -14.964], [-1.785, 9.987, -14.943], [-2.7, 6.613, -14.915], [-5.451, 7.346, -14.855], [0.102, 5.599, -14.804], [2.806, 4.759, -14.805], [-0.754, 2.168, -14.761], [-7.433, 6.032, -13.654], [-4.324, 5.048, -13.605], [1.894, 7.03, -13.496], [-0.811, 7.882, -13.545], [-3.734, 8.778, -13.398], [1.105, 3.373, -13.088], [-1.818, 3.897, -12.912], [-2.682, 6.536, -12.393], [0.014, 5.639, -12.329], [-5.497, 7.125, -12.319], [2.937, 4.901, -12.026], [-0.699, 1.666, -12.008], [-1.712, 10.173, -12.081], [3.097, 6.345, -10.708], [-6.053, 6.368, -10.642], [0.003, 6.289, -10.585], [-3.019, 6.218, -10.582], [1.532, 3.473, -10.321], [-1.615, 3.55, -10.317], [-0.131, 9.515, -10.168], [-0.051, 2.479, -10.096], [-3.028, 9.481, -10.086], [1.461, 8.598, -10.017], [-4.581, 8.532, -9.931], [-1.555, 8.46, -9.623], [1.532, 6.657, -9.544], [-4.541, 6.59, -9.492], [0.039, 0.492, -9.482], [-1.512, 6.57, -9.464], [1.548, 4.709, -8.878], [-3.044, 10.847, -8.801], [-1.526, 4.681, -8.826], [-4.594, 4.691, -8.806], [3.038, 6.806, -8.144], [-6.094, 6.783, -8.086], [0.026, 6.753, -8.063], [-3.071, 6.742, -8.051], [3.036, 4.872, -7.444], [0.013, 4.865, -7.445], [-3.051, 4.858, -7.413], [-1.526, 11.001, -7.397], [0.007, 2.955, -7.154], [-4.545, 9.088, -7.11], [-3.052, 2.951, -7.118], [-1.527, 9.1, -7.01], [-1.52, 1.99, -6.811], [-6.069, 8.118, -6.795], [-0.01, 8.093, -6.784], [-3.039, 8.09, -6.777], [-3.055, 11.366, -6.254], [-4.564, 5.223, -6.248], [1.529, 5.193, -6.272], [-1.514, 5.188, -6.267], [0.003, 7.615, -5.014], [-1.518, 1.514, -5.037], [-3.042, 7.613, -5.01], [-6.077, 7.64, -5.026], [-3.038, 10.878, -4.484], [-4.557, 4.751, -4.484], [1.519, 4.751, -4.484], [-1.519, 4.751, -4.484], [0.0, 3.757, -4.196], [-4.557, 9.885, -4.196], [-3.038, 3.757, -4.196], [-1.519, 9.885, -4.196], [0.0, 1.848, -3.866], [-4.557, 7.976, -3.866], [1.519, 7.976, -3.866], [-1.519, 7.976, -3.866], [-3.038, 12.213, -3.178], [-4.557, 6.085, -3.178], [1.519, 6.085, -3.178], [-1.519, 6.085, -3.178], [0.0, 8.141, -2.462], [-1.519, 2.013, -2.462], [-3.038, 8.141, -2.462], [-6.076, 8.141, -2.462], [0.0, 6.251, -1.775], [3.038, 6.251, -1.775], [-3.038, 6.251, -1.775], [-6.076, 6.251, -1.775], [0.0, 4.341, -1.445], [3.038, 4.341, -1.445], [-3.038, 4.341, -1.445], [-1.519, 10.469, -1.445], [0.0, 9.476, -1.156], [-1.519, 3.348, -1.156], [-3.038, 9.476, -1.156], [1.519, 3.348, -1.156], [0.0, 0.476, -0.616], [-4.557, 6.604, -0.616], [1.519, 6.604, -0.616], [-1.519, 6.604, -0.616], [0.0, 9.008, 0.616], [-1.519, 2.88, 0.616], [-3.038, 9.008, 0.616], [1.519, 2.88, 0.616], [0.0, 0.008, 1.156], [-4.557, 6.136, 1.156], [1.519, 6.136, 1.156], [-1.519, 6.136, 1.156], [0.0, 5.143, 1.445], [3.038, 5.143, 1.445], [-3.038, 5.143, 1.445], [-6.076, 5.143, 1.445], [0.0, 3.233, 1.775], [-4.557, 9.361, 1.775], [-3.038, 3.233, 1.775], [-1.519, 9.361, 1.775], [0.0, 1.343, 2.462], [-4.557, 7.471, 2.462], [1.519, 7.471, 2.462], [-1.519, 7.471, 2.462], [0.0, 9.527, 3.178], [-1.519, 3.399, 3.178], [-3.038, 9.527, 3.178], [1.519, 3.399, 3.178], [0.0, 7.636, 3.866], [-1.519, 1.509, 3.866], [-3.038, 7.636, 3.866], [-6.076, 7.636, 3.866], [0.0, 5.727, 4.196], [3.038, 5.727, 4.196], [-3.038, 5.727, 4.196], [-6.076, 5.727, 4.196], [-4.557, 4.734, 4.484], [-1.519, 4.734, 4.484], [-3.038, 10.861, 4.484], [1.519, 4.734, 4.484], [0.002, 1.857, 5.025], [-4.556, 7.982, 5.021], [1.519, 7.997, 5.013], [-1.52, 7.995, 5.013], [-4.558, 4.294, 6.269], [-1.507, 4.265, 6.256], [-3.038, 10.414, 6.264], [1.529, 4.259, 6.253], [-1.512, 7.513, 6.779], [-4.553, 7.502, 6.79], [1.522, 7.534, 6.788], [0.0, 1.4, 6.805], [0.009, 6.529, 7.058], [-3.029, 6.524, 7.089], [3.038, 6.544, 7.09], [-6.079, 6.54, 7.113], [0.016, 4.626, 7.417], [-3.027, 4.618, 7.426], [3.043, 4.633, 7.427], [-1.523, 10.76, 7.441], [-1.526, 8.848, 8.067], [-3.033, 2.738, 8.078], [-4.552, 8.836, 8.09], [0.021, 2.729, 8.117], [-1.498, 4.798, 8.81], [1.551, 4.807, 8.795], [-4.579, 4.796, 8.86], [-3.034, 10.917, 8.843], [-3.044, 8.96, 9.45], [0.013, 9.025, 9.49], [1.525, 2.866, 9.5], [-1.485, 2.918, 9.549], [0.02, 7.105, 9.791], [-3.061, 7.051, 9.871], [3.098, 7.129, 9.881], [-6.081, 7.087, 9.955], [-1.496, 6.118, 10.152], [1.56, 6.149, 10.136], [-4.567, 6.066, 10.265], [-3.03, 12.193, 10.259], [-3.028, 3.232, 10.596], [-1.532, 9.189, 10.616], [-4.545, 9.296, 10.639], [0.054, 3.289, 10.682], [0.233, 4.864, 11.786], [2.787, 4.607, 11.843], [-2.185, 10.314, 11.932], [-3.209, 3.106, 12.429], [-2.096, 5.435, 12.535], [-4.797, 5.58, 12.789], [1.617, 6.707, 12.904], [-0.094, 0.098, 13.036], [-1.031, 8.015, 13.053], [-3.919, 8.501, 13.046], [0.821, 2.737, 12.987], [-1.396, 2.289, 14.28], [2.6, 4.637, 14.364], [-0.226, 5.582, 14.341], [-2.176, 10.039, 14.427], [-5.756, 7.254, 14.649], [-3.134, 6.592, 14.622], [0.693, 9.092, 14.67], [-4.916, 5.092, 15.841], [-1.179, 7.759, 15.829], [-2.083, 4.436, 15.744], [4.431, 6.017, 15.858], [-4.005, 8.792, 15.846], [1.678, 6.82, 15.744], [0.668, 3.405, 15.675], [-2.163, 10.006, 17.311], [-3.17, 6.525, 17.253], [0.674, 9.138, 17.27], [2.593, 4.728, 17.214], [-5.888, 7.344, 17.246], [-0.171, 5.571, 17.148], [-1.158, 2.168, 17.153], [-4.945, 5.164, 18.77], [-1.204, 7.752, 18.539], [-2.111, 4.415, 18.611], [4.436, 6.104, 18.749], [-4.044, 8.68, 18.606], [1.641, 6.945, 18.539], [0.715, 3.415, 18.508]]}}], "notes_on_the_results": {"notes": ["the valence edge is the highest level on the k-mesh, without spin–orbit coupling, so the gap and the hole barrier may be a little over this method's converged values"]}, "run_times": ["structure search with the learned potential PET-MAD, 6 runs (176 to 241 atoms): 1,253 to 2,337 s each on 16 vCPUs (AMD EPYC).", "r²SCAN relaxation, 4 runs (176 to 241 atoms): 449 to 1,831 s each on 16 vCPUs (AMD EPYC, Intel Xeon).", "r²SCAN single point (241 atoms): 1,708 s on 16 vCPUs (AMD EPYC).", "r²SCAN single point, 2 runs (176 to 241 atoms): 303 to 603 s each on 16 vCPUs (AMD EPYC, Intel Xeon).", "r²SCAN single point (219 atoms): 267 s on 60 vCPUs (AMD EPYC)."]}